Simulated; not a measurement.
{"formula": "K2SrBe2F8", "space_group": "R-3m", "property": "effective masses", "method": {"name": "r²SCAN without spin–orbit coupling or phonons, as the bare bands' conductivity masses, averaged over each edge's carriers at 300 K", "program": "The DFT code and BoltzTraP2 26.3.1", "known_error": "We have no test on bands as narrow as its holes', whose masses depend strongly on the functional, and whose real carriers often hop as small polarons, while in our tests the electrons' masses of 12 semiconductors were 8% off HSE06's."}, "notes": ["A carrier's mass is the harmonic mean over directions.", "The distance to the next band is the least at one k-point, among the states within 0.1 eV of the edge.", "Coordinates of k are in the reciprocal axes of the conventional cell.", "The remaining notes are on the crystal's structure and ground state.", "The gap of a halide in r²SCAN is typically 25 to 35% too narrow, by our tests."], "values": {"electron_mass_mₑ": 0.57, "electron_masses_by_direction_mₑ": {"in the ab plane": 0.53, "along c": 0.68}, "electron_density_of_states_mass_mₑ": 0.57, "effective_density_of_conduction_states_at_300_K_per_cm3": 1.1e+19, "conduction_bottom_at": "Γ", "distance_to_the_next_conduction_band_eV": 1.9, "hole_mass_mₑ": 16, "hole_masses_by_direction_mₑ": {"in the ab plane": 17, "along c": 14}, "hole_density_of_states_mass_mₑ": 18, "effective_density_of_valence_states_at_300_K_per_cm3": 2e+21, "valence_top_at": "zone-boundary point k = (0, 0, 1.5)", "distance_to_the_next_valence_band_eV": 0.0}, "structure": {"cell": {"a": 5.368, "c": 20.433}, "sites": [["K", "6c", 0, 0, 0.2016], ["Sr", "3a", 0, 0, 0], ["Be", "6c", 0, 0, 0.4024], ["F", "6c", 0, 0, 0.327], ["F", "18h", 0.1576, 0.8424, 0.573]], "relaxed_in": "r²SCAN", "starting_structure": "a calculated one from the Materials Project"}, "ground_state": {"method": "r²SCAN", "program": "dft", "energy_above_hull_meV_per_atom": 0, "magnetic_order": "none"}, "notes_on_the_results": {"notes": ["Two bands meet at the valence top."]}, "run_times": {"this_property": ["r²SCAN single point with band energies, 2 runs (13 atoms, 108 k-points): 6 s (bands at 40 k-points) and 8 s (bands at 64 k-points) on 4 vCPUs (AMD EPYC).", "r²SCAN single point with band energies, 3 runs (13 atoms, 108 k-points): from 5 s (bands at 99 k-points) to 13 s (bands at 320 k-points) on 16 vCPUs (AMD EPYC), summing to 26 s.", "BoltzTraP2, band interpolation and Boltzmann transport (13 atoms, 10 bands, 163 irreducible k-points): 7 s on 4 vCPUs (Intel Xeon).", "Together these used 8.3 vCPU-minutes."]}}